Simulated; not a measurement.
{"formula": "FeAl2SnO6", "space_group": "P1", "property": "magnetic ground state among collinear orders", "method": {"name": "r²SCAN+U (U = 2.5 eV on Fe)", "program": "dft", "known_error": "On oxides and halides with a U in our tests, it told rightly whether a magnet has a net moment or is an antiferromagnet in 158 of 184, missed measured ordered moments by 0.3 μB on average, and gave an order to 10 of 11 that really have none. Its competing phases and elements may have used one too. Put on one zero, their energies agreed within 0.13 meV per atom in nine of ten, but about one magnetic run in fifty ended in another state."}, "notes": ["The moments are spins alone, and a site's is that within a sphere whose radius is about 0.4 of its atom's shortest bond.", "A label such as O3 counts that element's sites, in the structure's order.", "The values with spin–orbit coupling rest on a further run, with no atom moved and the spins started along c. All the others leave it out.", "In our tests on oxides, the gap in r²SCAN with a U missed measured ones by 0.5 eV on average, and was about as often too wide as too narrow."], "caution": "Some of these results are doubtful; see the notes after them.", "values": {"magnetic_order": "antiferromagnetic", "kind_of_order_is_decided_in_this_method": true, "net_moment_μB_per_formula_unit": 0.0, "site_moments_μB": {"Fe": [3.41, -3.41], "O3": [0.03, -0.03], "O4": [0.04, -0.04]}, "with_spin_orbit": {"sizes_of_spin_moments_μB": {"Fe": 3.4}}, "without_it_on_the_same_k_points": {"sizes_of_spin_moments_μB": {"Fe": 3.4}}, "list_of_orders": [{"order": "the ground state's order (spins opposed in none of the Fe–Fe pairs at 5.03 Å, none at 5.06 Å, all at 5.33 Å and all at 5.37 Å)", "energy_meV_per_magnetic_atom": -0.8}, {"order": "spins opposed in all of the Fe–Fe pairs at 5.03 Å, half at 5.06 Å, all at 5.33 Å and none at 5.37 Å", "energy_meV_per_magnetic_atom": -0.7}, {"order": "spins opposed in all of the Fe–Fe pairs at 5.03 Å, half at 5.06 Å, half at 5.33 Å and none at 5.37 Å", "energy_meV_per_magnetic_atom": -0.7}, {"order": "spins opposed in none of the Fe–Fe pairs at 5.03 Å, all at 5.06 Å, half at 5.33 Å and all at 5.37 Å", "energy_meV_per_magnetic_atom": -0.7}, {"order": "parallel spins", "energy_meV_per_magnetic_atom": 0}]}, "structure": {"cell": {"a": 5.034, "b": 5.062, "c": 5.322, "alpha": 117.78, "beta": 90.49, "gamma": 119.8}, "sites": [["Fe", "1a", 0, 0, 0], ["Al", "1a", 0.2206, 0.4342, 0.6487], ["Al", "1a", 0.7217, 0.4351, 0.1446], ["Sn", "1a", 0.5108, 0.0137, 0.5177], ["O", "1a", 0.0894, 0.529, 0.3589], ["O", "1a", 0.3554, 0.2827, 0.8505], ["O", "1a", 0.4416, 0.2719, 0.3512], ["O", "1a", 0.578, 0.9151, 0.8521], ["O", "1a", 0.8375, 0.9157, 0.3586], ["O", "1a", 0.9405, 0.5031, 0.8501]], "relaxed_in": "r²SCAN+U (U = 2.5 eV on Fe)", "starting_structure": "a calculated one from the Alexandria database"}, "ground_state": {"method": "r²SCAN+U", "program": "dft", "energy_above_hull_meV_per_atom": 80}, "notes_on_the_results": {"notes": ["By their coarse meshes of k-points, the list's energies can be several meV off.", "The lowest orders that were compared lie within 1 meV per magnetic atom of each other, so in this method the crystal would order only below about 10 K, if at all, unless other pairs of spins couple more strongly.", "Spins are parallel out to 5.06 Å, and opposed in all of the Fe–Fe pairs at 5.33 Å and in all at 5.37 Å. The spins form alternating (001) layers, 4.5 Å apart.", "This is the lowest state found from nine collinear starts. The list's distances and energies, per Fe, are from rougher runs with fewer k-points, on the structure relaxed from parallel spins. With the full k-points, and relaxed only where that promised a gain, this state lies 0.8 meV per Fe below parallel spins. Relaxing this order promised next to no gain, so its structure is the one to which the parallel start relaxed. The list leaves out further states, from 0.0 up.", "The electrons with a U may settle in several states, and this is the lowest that a search found in this cell."]}}